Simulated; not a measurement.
{"formula": "C10H10AuN2O2S8", "space_group": "P2_1/c", "property": "Mössbauer parameters", "of": {"nucleus": "197Au"}, "method": {"name": "r²SCAN+rVV10", "program": "dft", "known_error": "Those of linear gold(I) were 11 to 38% too small, and those of square-planar gold(III) up to 1.9 mm/s off, most of all where the measured one is near zero."}, "notes": ["Spin–orbit coupling is left out, which can move the gradients at and beside Au. In our tests it moved some heavy elements' by next to nothing, and Bi's in Bi₂Se₃ by over half.", "The line was fitted to shifts from −1.47 to +2.45 mm/s, so one outside that range may be further off."], "structure": {"cell": {"a": 14.253, "b": 4.019, "c": 14.482, "beta": 93.65}, "sites": [["N", "4e", 0.2716, 0.1567, 0.1682], ["H", "4e", 0.3039, -0.022, 0.5742], ["H", "4e", 0.3649, 0.0697, 0.9537], ["H", "4e", 0.3751, -0.0166, 0.68], ["H", "4e", 0.4557, 0.0117, 0.1314], ["H", "4e", 0.4655, 0.1609, 0.5517], ["Au", "2a", 0, 0, 0], ["C", "4e", 0.126, 0.5804, 0.6825], ["C", "4e", 0.1849, 0.0823, 0.1252], ["C", "4e", 0.285, 0.0484, 0.2574], ["C", "4e", 0.3415, 0.1372, 0.6251], ["C", "4e", 0.4162, 0.1628, 0.0796], ["O", "4e", 0.3779, 0.5554, 0.5105], ["S", "4e", 0.0114, 0.6816, 0.6533], ["S", "4e", 0.1556, 0.1818, 0.0115], ["S", "4e", 0.1831, 0.6498, 0.79], ["S", "4e", 0.382, 0.0851, 0.3255]], "relaxed_in": "r²SCAN+rVV10", "starting_structure": "a measured one from the Crystallography Open Database"}, "values": {"sites": {"Au": {"isomer_shift_mm_per_s": null, "quadrupole_splitting_mm_per_s": 1.65, "Vzz_1e21_V_per_m2": 14.6, "asymmetry": 0.61, "Vzz_axis": "at 89° to its shortest bond (to S)"}}}, "ground_state": {"method": "r²SCAN+rVV10", "program": "dft", "energy_above_hull_meV_per_atom": 221, "magnetic_order": "none"}, "notes_on_the_results": {"notes": ["The parameters are for atoms at rest. Velocities are for the γ ray of 77.3 keV. The splitting has the sign of eQVzz, for the ground level's tabulated quadrupole moment Q of +547 mb (Stone, IAEA, INDC(NDS)-0833, 2021).", "At Au the isomer shift comes out as +2.73 mm/s.", "By Löwdin's projections in the DFT code, Au's d orbitals hold 9.33 electrons, and dxy + dx²−y² − (dxz + dyz)/2 − dz² is −0.48, with z along the axis of Vzz. These counts move charge from anions to cations, so they compare only between sites with like neighbours, and to about 0.03 electron. A positive imbalance makes Vzz more positive, but uneven p orbitals, which aren't counted, often outweigh it.", "The isomer shift is against a source in Pt, from the density at the nucleus by a straight line that is fitted to the measured shifts of 12 sites. It misses those by nearly a fifth of their range, so the shift isn't given as a value.", "The remaining notes are on the crystal's structure and ground state.", "The ground state's Fermi level lies about 0.3 eV below a gap of about 0.4 eV, with 2 holes between them for every 66 atoms."]}, "run_times": {"this_property": ["r²SCAN+rVV10 single point with electric field gradients (66 atoms, 126 k-points): 33 s on 16 vCPUs (Intel Xeon).", "r²SCAN+rVV10 single point with electric field gradients on a coarser k-mesh as a check (66 atoms, 72 k-points): 79 s on 4 vCPUs (Intel Xeon).", "r²SCAN+rVV10 single point (66 atoms, 108 k-points): 70 s on 16 vCPUs (Intel Xeon).", "Together these used 33 vCPU-minutes."]}}